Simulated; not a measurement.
{"material": "amorphous SiO₂/largely crystalline HfO₂ with an oxide layer of 50% C and 50% Dy", "family": "dipole layers between amorphous silica and largely crystalline hafnia", "design": {"dopant": "Dy", "codopant": "C", "share": 50}, "added_cations_1e14_per_cm2": {"C": 3.63, "Dy": 3.63}, "method": "Learned potentials made this structure. NEP89 quenched the two films, and PET-MAD relaxed them, and then, with every mass set to 25 u, melted the middle of the stack at 5000 K, held it at 3200 K for 4.5 ps, cooled it to 1400 K in 9 ps and then to 100 K, and relaxed it. r²SCAN in our DFT code at 500 eV (PAW, Γ point, dipole correction) then relaxed it for up to 12 steps, towards 0.12 eV/Å. Atoms tagged 0 stayed where the potentials put them, and those tagged 2 moved as one body. The undoped stacks' and crystalline oxides' values were calculated beforehand in our DFT code, with the same PAW files. A threshold shift is the vacuum step of a blank, which is the same stack with a layer of HfO₂, less this stack's. The learned potential is poor for open 4f shells, so it melted Y in place of Dy, and only the DFT relaxation tells the two apart. There Dy is trivalent, with its 4f electrons held in the core, so their levels are left out of the gap. In trials with C alone, no chain of bonds joined the silica to the hafnia in 12 of 16 cells. The shift of such a cell is that of two separate faces with the oxide between them, and not of a bonded gate stack. About half of the carbon was free CO₂.", "check_against_measurements": "This method missed its check: for six elements, differences between mean shifts were 0.32 V off, where 0.25 was allowed and predicting no change gives 0.44. That supports a large change's direction, and not its size. The other quantities are unchecked. No measured shift was compared for C. Measured with Dy alone, in other stacks: about −0.25 V from a 1 nm cap, of which an unknown share reached the interface (Van Elshocht et al., Journal of Vacuum Science and Technology B 27, 209, 2009).", "limits": "There is no silicon channel, gate metal or fixed charge, and the layer was put at the interface by hand. The potentials have no explicit long-range electrostatics. PET-MAD's energies favour large dipoles more than r²SCAN's do, so it probably exaggerates differences between layers. The slab's free faces can set its gap. The melt's height is fixed by an assumed volume for each oxide, which the added thickness mostly repeats.", "note": "This is one small glass. Its step scatters from glass to glass by 0.6 to 1.2 V, depending on the layer, so only the mean of many is a prediction. A state's shares are as our DFT code divides it among the atoms, and another division would give other shares.", "caution": "Some of these results are doubtful; see the notes after them.", "zero_of_the_shifts": "The blank only adds HfO₂ to HfO₂, which should shift nothing, yet its vacuum step lies 0.26 ± 0.05 V from that of the stack with no layer, for an unknown cause. So the zero of these shifts is unsure by about that much, and those from the blank were mostly more negative than the measured ones.", "threshold_shift_of_all_cells_V": {"mean": -0.302, "standard_error": 0.087, "cells": 124, "mean_from_the_stack_with_no_layer": -0.033}, "r2SCAN": {"vacuum_step_hafnia_less_silica_eV": -0.877, "slab_gap_eV": 4.428, "highest_filled_state_shares": {"O": 0.95, "Si": 0.0, "Hf": 0.05, "C": 0.0, "Dy": 0.0}, "lowest_empty_state_shares": {"O": 0.38, "Si": 0.0, "Hf": 0.62, "C": 0.0, "Dy": 0.0}, "threshold_shift_V": -0.945, "largest_force_left_eV_per_angstrom": 0.113, "dopants": {"C": {"effective_coordination_number": 2.23, "oxygen_bond_angstrom": 1.19, "share_of_its_oxygens_on_Si": 0.0, "share_of_its_oxygens_on_Hf": 0.11}, "Dy": {"effective_coordination_number": 5.17, "oxygen_bond_angstrom": 2.246, "share_of_its_oxygens_on_Si": 0.14, "share_of_its_oxygens_on_Hf": 0.67}}, "Si_O_Si_bridges": 46, "oxygens_on_one_Si": 4, "O_O_bonds": 0}, "structure_from_the_learned_potentials": {"cell_angstrom": [10.5, 10.5, 30.0], "elements": "O O Si O O O O O O Si Si Si Si O O Si O Si O O O Si Si O O Si O O Si O O O O Si O Si Si O O Si O O O O O O O O Si O O O Si O O O O Si Si Si Si O Si Si O O O O O Si O O Hf O O Hf O Hf Hf O O O Hf Hf O O Hf O Hf O Hf O O O Hf O Hf O O O O O Hf O O O O O O O O O O O O O O O O Hf O O Hf Hf O O O Hf O O Hf Hf O O O Hf O O Hf Hf O Hf Hf Hf O O C C O Dy O O C O O Dy O O O O Dy C O O Dy O", "tags": "1100100101001000111011101110101010011110011010010110010101100001001110102121212121212111222222121111122122221112111121111112112222112222122121221111111111111111111111", "positions_angstrom": [[0.674, 3.44, 12.758], [4.379, 8.896, 9.894], [0.344, 5.976, 6.295], [9.718, 9.804, 5.483], [4.499, 1.844, 10.278], [4.152, 6.838, 7.982], [7.251, 0.693, 5.368], [9.678, 4.589, 10.833], [0.529, 8.757, 7.602], [7.017, 9.942, 11.462], [0.458, 9.596, 8.974], [3.5, 6.407, 6.554], [5.626, 5.459, 11.749], [6.832, 5.11, 6.845], [0.654, 3.058, 8.026], [5.507, 4.121, 6.713], [6.953, 10.18, 9.873], [9.602, 8.573, 11.284], [7.886, 5.684, 9.206], [6.113, 8.684, 7.987], [2.091, 2.478, 10.088], [5.365, 3.163, 9.792], [8.522, 5.681, 10.695], [4.323, 5.068, 6.098], [0.492, 8.942, 12.084], [1.941, 9.299, 11.394], [5.139, 5.52, 13.275], [5.189, 3.599, 8.221], [0.715, 2.095, 9.322], [5.562, 2.706, 5.841], [7.262, 5.438, 11.7], [8.28, 10.356, 7.571], [7.155, 0.847, 12.161], [6.818, 10.139, 8.254], [4.544, 0.043, 5.451], [3.101, 1.766, 11.118], [4.701, 2.163, 13.597], [5.723, 9.16, 12.113], [9.64, 9.301, 9.844], [5.759, 1.071, 6.004], [3.595, 9.379, 7.602], [5.14, 6.838, 11.082], [6.877, 2.807, 10.353], [9.48, 6.137, 7.224], [3.376, 2.448, 12.595], [8.721, 3.647, 7.575], [3.735, 7.748, 5.592], [1.704, 9.018, 9.83], [0.486, 8.895, 5.968], [10.134, 2.131, 10.53], [9.342, 7.015, 11.079], [1.92, 6.02, 6.772], [4.563, 8.34, 8.406], [8.583, 2.942, 12.482], [1.916, 9.595, 5.523], [4.916, 4.391, 10.756], [0.292, 7.362, 5.398], [4.583, 8.29, 11.352], [7.167, 2.422, 11.93], [8.717, 0.44, 6.099], [3.476, 9.358, 5.973], [0.119, 4.393, 5.816], [10.071, 3.192, 6.81], [9.99, 3.266, 11.719], [9.642, 1.796, 6.098], [0.574, 0.648, 8.598], [3.108, 8.362, 12.044], [2.479, 0.32, 11.521], [5.976, 2.931, 12.912], [8.234, 5.179, 7.712], [8.29, 9.117, 12.031], [5.866, 0.78, 7.601], [6.575, 5.885, 23.106], [4.2, 3.009, 14.894], [4.826, 6.999, 22.815], [4.808, 5.53, 15.207], [6.574, 4.512, 24.578], [1.318, 4.908, 20.317], [1.328, 3.222, 24.206], [10.233, 8.54, 20.362], [3.077, 4.513, 24.577], [6.504, 10.449, 20.698], [8.327, 8.472, 24.202], [9.984, 1.867, 19.232], [1.329, 9.727, 22.619], [6.753, 1.975, 17.417], [4.864, 4.887, 20.214], [8.421, 0.318, 18.961], [3.075, 5.885, 23.103], [3.076, 9.762, 24.578], [10.076, 0.639, 23.102], [10.076, 4.515, 24.579], [3.077, 2.072, 24.632], [6.577, 7.322, 24.631], [1.22, 9.787, 20.534], [1.328, 4.476, 22.622], [6.424, 7.432, 17.919], [4.873, 3.496, 18.894], [2.848, 8.491, 20.212], [0.942, 3.109, 19.716], [7.645, 7.908, 19.575], [8.325, 4.477, 22.623], [8.327, 3.221, 24.205], [6.965, 9.24, 17.037], [10.076, 2.073, 24.63], [3.076, 7.321, 24.628], [4.826, 1.75, 22.815], [10.076, 7.324, 24.63], [4.941, 0.632, 13.907], [7.684, 5.843, 17.894], [6.502, 5.642, 20.959], [8.325, 9.726, 22.618], [8.237, 5.505, 14.884], [5.476, 7.28, 16.004], [10.31, 6.16, 14.085], [1.158, 0.436, 18.848], [8.326, 7.001, 22.814], [9.845, 9.291, 15.945], [4.834, 0.442, 16.684], [4.849, 2.685, 17.033], [3.137, 5.534, 20.958], [4.502, 0.749, 19.105], [6.436, 0.215, 18.319], [6.576, 0.636, 23.105], [10.144, 3.736, 15.904], [10.063, 0.622, 20.962], [10.076, 9.765, 24.571], [1.328, 8.472, 24.202], [4.826, 9.723, 22.621], [1.328, 1.753, 22.815], [4.556, 9.795, 20.553], [8.486, 9.477, 20.471], [4.827, 4.474, 22.62], [6.577, 2.072, 24.631], [6.577, 9.763, 24.577], [4.827, 8.469, 24.204], [2.897, 2.223, 17.132], [8.326, 1.752, 22.814], [3.076, 0.636, 23.106], [3.079, 7.448, 18.542], [1.326, 7.002, 22.813], [2.943, 0.423, 17.846], [10.075, 5.887, 23.106], [4.827, 3.22, 24.204], [10.22, 5.774, 20.999], [8.766, 3.522, 19.158], [10.422, 2.499, 16.163], [9.283, 5.82, 14.484], [2.914, 5.318, 15.388], [8.02, 3.818, 17.112], [4.77, 6.273, 18.684], [9.732, 1.932, 17.116], [8.963, 9.756, 15.375], [5.146, 8.785, 18.877], [5.906, 4.291, 16.322], [5.63, 9.578, 15.244], [8.072, 10.204, 14.759], [2.97, 0.406, 21.081], [3.483, 8.628, 14.7], [1.679, 6.094, 18.747], [1.94, 3.561, 14.51], [2.551, 9.317, 14.565], [2.69, 8.96, 17.342], [1.647, 10.006, 14.419], [8.381, 5.672, 19.978], [0.784, 1.872, 15.509]]}, "structure_after_r2SCAN": {"cell_angstrom": [10.5, 10.5, 30.0], "elements": "O O Si O O O O O O Si Si Si Si O O Si O Si O O O Si Si O O Si O O Si O O O O Si O Si Si O O Si O O O O O O O O Si O O O Si O O O O Si Si Si Si O Si Si O O O O O Si O O Hf O O Hf O Hf Hf O O O Hf Hf O O Hf O Hf O Hf O O O Hf O Hf O O O O O Hf O O O O O O O O O O O O O O O O Hf O O Hf Hf O O O Hf O O Hf Hf O O O Hf O O Hf Hf O Hf Hf Hf O O C C O Dy O O C O O Dy O O O O Dy C O O Dy O", "tags": "1100100101001000111011101110101010011110011010010110010101100001001110102121212121212111222222121111122122221112111121111112112222112222122121221111111111111111111111", "positions_angstrom": [[0.582, 3.406, 12.8], [4.372, 8.942, 9.874], [0.344, 5.976, 6.295], [9.718, 9.804, 5.483], [4.484, 1.849, 10.236], [4.152, 6.838, 7.982], [7.251, 0.693, 5.368], [9.637, 4.638, 10.902], [0.529, 8.757, 7.602], [6.988, 10.008, 11.477], [0.458, 9.596, 8.974], [3.5, 6.407, 6.554], [5.553, 5.506, 11.727], [6.832, 5.11, 6.845], [0.654, 3.058, 8.026], [5.507, 4.121, 6.713], [6.956, 10.202, 9.875], [9.578, 8.618, 11.304], [7.882, 5.671, 9.21], [6.113, 8.684, 7.987], [2.064, 2.444, 10.05], [5.327, 3.191, 9.796], [8.462, 5.704, 10.727], [4.323, 5.068, 6.098], [0.506, 8.93, 12.075], [1.96, 9.278, 11.382], [4.955, 5.667, 13.208], [5.189, 3.599, 8.221], [0.679, 2.095, 9.321], [5.562, 2.706, 5.841], [7.197, 5.436, 11.728], [8.28, 10.356, 7.571], [6.99, 0.92, 12.172], [6.818, 10.139, 8.254], [4.544, 0.043, 5.451], [3.085, 1.758, 11.075], [4.519, 2.366, 13.544], [5.703, 9.194, 12.117], [9.645, 9.306, 9.845], [5.759, 1.071, 6.004], [3.595, 9.379, 7.602], [5.215, 6.896, 10.981], [6.831, 2.873, 10.38], [9.48, 6.137, 7.224], [3.294, 2.571, 12.46], [8.721, 3.647, 7.575], [3.735, 7.748, 5.592], [1.708, 9.014, 9.818], [0.486, 8.895, 5.968], [10.085, 2.177, 10.514], [9.213, 7.078, 11.103], [1.92, 6.02, 6.772], [4.563, 8.34, 8.406], [8.508, 2.951, 12.498], [1.916, 9.595, 5.523], [4.85, 4.435, 10.728], [0.292, 7.362, 5.398], [4.598, 8.313, 11.318], [7.068, 2.494, 11.966], [8.717, 0.44, 6.099], [3.476, 9.358, 5.973], [0.119, 4.393, 5.816], [10.071, 3.192, 6.81], [9.917, 3.276, 11.742], [9.642, 1.796, 6.098], [0.574, 0.648, 8.598], [3.124, 8.32, 12.008], [2.497, 0.302, 11.53], [5.893, 3.062, 12.947], [8.234, 5.179, 7.712], [8.312, 9.265, 12.055], [5.866, 0.78, 7.601], [5.796, 6.291, 23.005], [3.937, 3.236, 14.792], [4.047, 7.405, 22.714], [4.342, 5.743, 15.091], [5.794, 4.918, 24.477], [0.541, 5.294, 20.206], [0.548, 3.628, 24.105], [9.52, 8.944, 20.277], [2.298, 4.918, 24.476], [5.73, 10.837, 20.539], [7.547, 8.878, 24.101], [9.244, 2.189, 19.138], [0.549, 10.133, 22.518], [6.054, 2.294, 17.425], [4.052, 5.226, 20.17], [7.714, 0.591, 18.875], [2.296, 6.291, 23.003], [2.296, 10.168, 24.477], [9.297, 1.045, 23.001], [9.297, 4.921, 24.478], [2.297, 2.478, 24.532], [5.797, 7.727, 24.53], [0.491, 10.209, 20.428], [0.548, 4.882, 22.521], [5.744, 7.703, 17.911], [4.018, 3.828, 18.846], [2.089, 8.908, 20.062], [0.177, 3.501, 19.568], [6.896, 8.192, 19.588], [7.545, 4.883, 22.522], [7.547, 3.627, 24.105], [6.336, 9.482, 17.034], [9.297, 2.479, 24.529], [2.296, 7.727, 24.528], [4.047, 2.156, 22.715], [9.297, 7.73, 24.529], [4.717, 0.826, 13.84], [7.024, 6.139, 17.884], [5.685, 6.0, 20.885], [7.545, 10.132, 22.517], [7.6, 5.702, 14.919], [4.912, 7.504, 15.923], [9.615, 6.359, 13.968], [0.483, 0.808, 18.693], [7.546, 7.407, 22.714], [9.262, 9.495, 16.126], [4.214, 0.658, 16.579], [4.22, 2.997, 17.022], [2.346, 5.957, 20.861], [3.672, 1.096, 18.914], [5.721, 0.482, 18.247], [5.796, 1.042, 23.005], [9.568, 4.057, 15.921], [9.337, 1.028, 20.864], [9.296, 10.171, 24.471], [0.548, 8.878, 24.101], [4.046, 10.129, 22.52], [0.548, 2.159, 22.714], [3.78, 10.203, 20.432], [7.752, 9.778, 20.396], [4.048, 4.88, 22.519], [5.798, 2.477, 24.531], [5.797, 10.168, 24.476], [4.047, 8.875, 24.104], [2.238, 2.468, 16.686], [7.546, 2.158, 22.714], [2.296, 1.042, 23.005], [2.365, 7.779, 18.453], [0.546, 7.407, 22.713], [2.211, 0.697, 17.584], [9.296, 6.293, 23.005], [4.048, 3.626, 24.103], [9.46, 6.176, 20.892], [7.978, 3.786, 19.138], [9.691, 2.788, 16.1], [8.621, 6.011, 14.437], [2.473, 5.456, 15.304], [7.38, 4.137, 17.057], [4.044, 6.608, 18.637], [8.925, 2.263, 17.039], [8.41, 9.936, 15.492], [4.43, 9.129, 18.795], [5.281, 4.617, 16.415], [5.106, 9.752, 15.204], [7.558, 10.359, 14.803], [2.214, 0.822, 20.983], [2.894, 8.883, 14.608], [0.94, 6.458, 18.628], [1.592, 3.557, 14.699], [1.966, 9.59, 14.635], [2.001, 9.236, 17.179], [1.076, 10.319, 14.591], [7.59, 5.859, 19.985], [-0.042, 2.068, 15.438]]}, "notes_on_the_results": {"known_limit": "Where our DFT code holds a lanthanide's 4f shell in the core, it uses pslibrary's PAW files with an added f projector. That projector was set by agreement with VASP, so a repeat in VASP isn't wholly independent. "}, "run_times": ["melt and quench of 2 cells with the learned potential PET-MAD, 64 runs (166 atoms): 3,417 to 6,874 s each on 4 vCPUs (AMD EPYC, Intel Xeon).", "r²SCAN relaxation in our DFT code, 124 runs (166 atoms): 164 to 922 s each on 16 vCPUs (AMD EPYC, Intel Xeon).", "HSE06 single point in our DFT code, 4 runs (166 atoms): 474 to 797 s each on 16 vCPUs (AMD EPYC, Intel Xeon)."]}